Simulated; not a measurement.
{"formula": "NH4Y(C2O4)(SO4)·H2O", "space_group": "P2_1/c", "property": "point defect", "of": {"defect": "F on O's site", "site": ["O", "4e", 0.1844, 0.0832, 0.9528]}, "method": {"name": "r²SCAN+rVV10 supercell at one k-point, searched from several starting structures in PBEsol, corrected for its size, and set against HSE06's band edges", "program": "VASP 6.6.1, with our DFT code for the band edges and the permittivity, and pydefect 0.10.1 for the correction"}, "notes": ["The remaining notes are on the crystal's structure and ground state.", "The gap in r²SCAN+rVV10 is typically 20 to 30% too narrow, by our tests."], "caution": "Some of these results are doubtful; see the notes after them.", "values": {"host_band_gap_eV": 5.23, "stable_charges": null, "transition_levels": [{"charges": "+1/0", "above_valence_band_eV": null, "below_conduction_band_eV": null}, {"charges": "0/-1", "above_valence_band_eV": null, "below_conduction_band_eV": null}], "formation_energy_with_fermi_level_at_valence_band_top_eV": {"+1": -1.11, "0": null, "-1": 6.48}, "formation_energy_with_fermi_level_in_mid_gap_eV": null, "growth_for_these_energies": {"chemical_potentials_from_elements_at_0_K_eV": {"F": -3.72, "O": -2.08}, "in_equilibrium_with": ["the phases into which the crystal would decompose, in its place", "elemental C", "solid CO₂ from the Materials Project", "solid Y₂(CO₃)₃ (structure by analogy)", "solid NH₄HCO₃ from the Materials Project", "solid Y₂(SO₄)₃·8H₂O from the Materials Project", "solid NH₄Y(SO₄)₂·H₂O", "solid Y(CO₃)F from our own calculations"]}, "unpaired_electrons": {"+1": 0, "0": 1, "-1": 0}}, "structure": {"cell": {"a": 6.527, "b": 8.508, "c": 14.567, "beta": 113.03}, "sites": [["N", "4e", 0.0379, 0.156, 0.3061], ["H", "4e", 0.0403, 0.0309, 0.9253], ["H", "4e", 0.0349, 0.5932, 0.258], ["H", "4e", 0.0838, 0.6884, 0.1685], ["H", "4e", 0.1139, 0.2489, 0.7896], ["H", "4e", 0.1524, 0.086, 0.3586], ["H", "4e", 0.2771, 0.0277, 0.9242], ["Y", "4e", 0.3309, 0.244, 0.5875], ["C", "4e", 0.365, 0.531, 0.7334], ["C", "4e", 0.4138, 0.036, 0.7793], ["S", "4e", 0.2671, 0.6669, 0.0268], ["O", "4e", 0.0522, 0.7384, 0.963], ["O", "4e", 0.1844, 0.0832, 0.9528], ["O", "4e", 0.2155, 0.0523, 0.1711], ["O", "4e", 0.2558, 0.0051, 0.5062], ["O", "4e", 0.266, 0.1262, 0.7236], ["O", "4e", 0.3134, 0.6939, 0.1329], ["O", "4e", 0.3499, 0.6076, 0.8038], ["O", "4e", 0.3968, 0.5528, 0.3452], ["O", "4e", 0.4461, 0.7392, 1.0032]], "relaxed_in": "r²SCAN+rVV10", "starting_structure": "a calculated one from the Materials Project"}, "ground_state": {"method": "r²SCAN+rVV10", "program": "our DFT code", "energy_above_hull_meV_per_atom": 12, "magnetic_order": "none"}, "notes_on_the_results": {"notes": ["Charges from +3 to −1 were calculated, in a supercell of 160 atoms whose images lie 10.7 Å apart. There, at one mean-value k-point, away from Γ, VASP relaxed 21 defect structures with PBEsol, and then, with r²SCAN+rVV10, the best at each charge that the defect held. A relaxation stops, often at its first step in the second functional, once it is predicted to gain under 4 meV more in the first or 8 meV in the second, and that gain is counted. One that runs out of steps may have up to 50 meV left. The size correction (after Kumagai and Oba) uses a static permittivity of 6.4 to 9.0 by axis. Of three sites it is on the one that is lowest at a charge of +1, by 0.22 and 0.76 eV in PBEsol. Its other charges were started only there, and on another site its levels may differ. Of the nine sites that O has, only three were calculated.", "Aligned by the mean electrostatic potential, HSE06's valence-band top lies 0.81 eV below r²SCAN+rVV10's, and its conduction-band bottom 0.52 eV above r²SCAN+rVV10's, whose gap is 3.89 eV with the supercell's settings. Unless it is said below, a deep level stays put while those edges move, so its depth changes by that edge's shift.", "The charges' crossing (+1/−1) lies 3.79 eV above the valence-band top.", "At a charge of +1, it has 2 H at 1.36 Å, where O had 2 H at 0.98 Å. At a charge of −1, it has 1 Y at 2.07 Å and 4 H at 2.15 to 2.26 Å, where O had 2 H at 0.98 Å, and lies 0.6 Å off the site, and 2 H atoms have moved 1.2 to 1.4 Å away from the defect's site. At a charge of 0 the defect has the localised electron. 27% of its orbital is on one C, with 51% in all on four O and 12% on another C nearby. The first C's 2 bonds to O, of 1.23 to 1.32 Å, lengthen by 0.06 Å, and its bond to C, of 1.52 Å, shortens by 0.11 Å.", "By these energies the crystal can't form from H₂, N₂ and O₂ at 1000 K and 1 bar (−0.71 eV for H, −1.03 eV for N and −1.10 eV for O), so, of the growths that its competing phases allow, the one that needs the least of those gases is taken, whether or not it is the best. These energies put the crystal 12 meV per atom above its competing phases of other formulas, which is within the functional's error, so it is taken as level with them, which narrows the chemical potentials' range or fixes them.", "The following capture's numbers are only for information, and aren't settled, since the energy of one of its two charges isn't. At a charge of 0 the defect can capture a hole from the valence-band top, which frees 2.92 eV. The atoms then move, by 2.9 amu^½ Å in mass-weighted distance, and give 1.35 eV to phonons, so the emission peaks at 1.57 eV. Of that relaxation, 0.36 eV is the correction for the cell's size, mostly for the ions' polarisation beyond it. The motion and its forces are only those within the cell. By the forces that set off that motion, the phonons' mean energy is 148 meV, and so the Huang–Rhys factor is 9.1. That makes the band 1.05 eV wide at half its height in the cold, and 1.06 eV at 300 K. The two states' parabolas cross 0.46 eV up, which is the classical barrier to capture without light. Any error in HSE06's gap passes into these energies.", "At a charge of 0 the electron is loosely trapped. In our tests such ones came out up to 1.1 eV deeper than in HSE06, so that charge's energy and levels aren't settled. That charge may be the lowest in mid-gap, so the energy there isn't settled.", "These numbers aren't settled, and are only for information. The charges that came out stable are +1, 0 and −1. With the Fermi level at the valence-band top, the formation energy came out at 1.80 eV at a charge of 0. A localised carrier's energy is from an orbital of the distorted cell without it, and moves with its band edge from r²SCAN to HSE06. Counted from the valence-band top, the runs put the level (+1/0) at 2.92 eV and the level (0/−1) at 4.67 eV. In mid-gap the formation energy came out at 1.50 eV.", "With the Fermi level less than 1.11 eV above the valence-band top its energy is below zero, so it would form until it had pushed the Fermi level back. The supercell's shape and volume were held, and the strain around this F reaches its images, so the formation energies may be too high or too low.", "Only the nearest neighbours are listed, so longer bonds may be left out. HSE06 often makes so wide a gap too narrow, by a few tenths of an eV or, in the widest, by over 2 eV, so levels may lie further from one edge or both than is given, and one just inside the true gap may be missed. The edges' error also passes into the formation energies of charged states, and of those with a shallow or localised carrier."], "on_the_method": {"known_error": "Twenty donors' levels were 0.15 eV from measured ones on average, but the seven deeper than 0.1 eV were 0.4 off and the worst 1.4; formation energies were 0.5 eV off for Schottky and Frenkel pairs, nearly all in halides, and a like calculation of neutral oxygen vacancies was 0.8 eV off."}}, "run_times": {"this_property": ["Our DFT code, r²SCAN single point, 2 runs (80 atoms): 9 s (18 k-points) and 20 s (48 k-points) on 16 vCPUs (AMD EPYC).", "Our DFT code, r²SCAN single point with band energies, 3 runs (80 atoms): from 13 s (18 k-points, bands at 5 k-points) to 25 s (18 k-points, bands at 42 k-points) on 16 vCPUs (AMD EPYC), summing to 55 s.", "Our DFT code, HSE06 single point with band energies (80 atoms, 8 k-points, bands at 2 k-points): 2.9 min on 32 vCPUs (AMD EPYC).", "Our DFT code, r²SCAN DFPT Γ-point phonons, permittivity and Born charges with their ground state (80 atoms, 18 k-points, further k-points of its own for the field's response): 5.8 min on 16 vCPUs (AMD EPYC).", "pydefect, finite-size charge corrections, 32 runs: 2 to 4 s each on 4 vCPUs, summing to 90 s.", "Its runs, timed or not, include those on the perfect crystal, and any on an element, but not those behind its hull of competing phases."]}}